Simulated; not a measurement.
{"formula": "Cu2Ag7", "space_group": "C2/m", "property": "relaxed structure and formation energy", "method": {"name": "r²SCAN", "program": "dft", "known_error": "On alloys and other crystals with few anions or none in our tests, it missed measured formation enthalpies by 0.05 eV per atom and volumes by 1.5% on average. Its competing phases and elements may have used any of our builds. Put on one zero, their energies agreed within 0.13 meV per atom in nine of ten, but about one magnetic run in fifty ended in another state."}, "notes": ["A learned potential took the relaxation's first steps, and DFT finished it. No distortion of lower symmetry was looked for, except any that an order of spins or orbitals brings, so the crystal may be unstable against one.", "The hull is built from a list of measured and predicted phases of these elements, in the same method. Most of those were relaxed by a learned potential and then loosely by DFT, which in a few left the potential's cell as it was.", "In our tests the cohesive energies of 22 transition metals missed by 0.4 eV per atom on average, and a compound carries its elements' errors in proportion.", "The states at the Fermi level are averaged over about 0.1 eV.", "A label such as Ag1 counts that element's sites, in the structure's order.", "The formation energy is relative to fcc Cu and fcc Ag."], "values": {"formation_energy_eV_per_atom": 0.052, "energy_above_hull_meV_per_atom": 52, "cohesive_energy_eV_per_atom": 3.05, "band_gap_eV": 0.0, "states_at_fermi_level_per_eV_per_atom": 0.26, "unenhanced_sommerfeld_coefficient_mJ_per_K2_per_mol_of_atoms": 0.62, "density_g_per_cm3": 10.17, "volume_Å3_per_atom": 16.01, "magnetic_order": "none", "dimensions_of_bonding": 3, "is_polar": false, "nearest_neighbours_Å": {"Cu–Cu": 2.47, "Cu–Ag": 2.67, "Ag–Ag": 2.88}, "neighbours": {"Cu": "4 Cu (2 at 2.47 and 2 at 2.88 Å) and 7 Ag (4 at 2.67, 2 at 2.71 and 1 at 2.85 Å)", "Ag1": "12 Ag (2 at 2.88, 2 at 2.89 and 8 at 2.90 Å) [cuboctahedron]", "Ag2": "5 Cu (2 at 2.67, 2 at 2.71 and 1 at 2.85 Å) and 8 Ag at 2.88 to 3.11 Å", "Ag3": "12 Ag at 2.88 to 2.92 Å [cuboctahedron]", "Ag4": "2 Cu at 2.67 Å and 10 Ag (3 at 2.88, 4 at 2.90 and 3 at 2.91 Å) [cuboctahedron]"}, "lowest_mixture_of_other_formulas": [{"formula": "Ag", "share_of_atoms": 0.778}, {"formula": "Cu", "share_of_atoms": 0.222}], "energy_above_that_mixture_meV_per_atom": 52}, "structure": {"cell": {"a": 9.6, "b": 2.879, "c": 11.402, "beta": 113.9}, "sites": [["Cu", "4i", 0.3123, 0, 0.4475], ["Ag", "2a", 0, 0, 0], ["Ag", "4i", 0.0104, 0, 0.6395], ["Ag", "4i", 0.3293, 0, 0.1197], ["Ag", "4i", 0.3423, 0, 0.7622]], "relaxed_in": "r²SCAN", "before_relaxation": {"source": "a calculated one from the Open Quantum Materials Database", "space_group": "C2/m", "cell": {"a": 9.619, "b": 2.906, "c": 11.703, "beta": 113.94}, "sites": [["Cu", "4i", 0.3146, 0, 0.447], ["Ag", "2a", 0, 0, 0], ["Ag", "4i", 0.0069, 0, 0.6415], ["Ag", "4i", 0.331, 0, 0.1189], ["Ag", "4i", 0.339, 0, 0.7635]]}}, "notes_on_the_results": {"notes": ["Another structure of this formula, one from OQMD in space group I4/mmm, lies 16 meV per atom below the crystal. That structure has a formation energy of 0.036 eV per atom and 16.0 Å³ per atom, and is listed with 9 atoms in its primitive cell. On its own mesh of k-points, that structure's gap is zero in r²SCAN.", "No lower state came from starting with parallel spins."]}, "run_times": {"relaxation_and_ground_state": ["The learned potential PET-MAD, first guess at the structure, which DFT may not use (9 atoms): 15 s on 4 vCPUs (AMD EPYC).", "r²SCAN single point, 4 runs (9 atoms): from 16 s (216 k-points, light settings) to 28 s (216 k-points, spin-polarised, light settings) on 4 vCPUs (Intel Xeon), summing to 85 s.", "r²SCAN single point (9 atoms, 735 k-points): 15 s on 16 vCPUs (Intel Xeon).", "r²SCAN relaxation, 2 runs (9 atoms, 5 steps): 18 s (320 k-points) and 31 s (735 k-points) on 16 vCPUs (Intel Xeon).", "r²SCAN single point with band energies (9 atoms, 405 k-points, bands at 482 k-points): 42 s on 16 vCPUs (Intel Xeon).", "Together these used 35 vCPU-minutes."]}}